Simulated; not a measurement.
{"formula": "Pu2NI3", "space_group": "C2/m", "property": "magnetic ordering temperature, exchange couplings and magnons", "method": {"name": "r²SCAN+rVV10 fit to collinear orders' energies, with a classical Monte Carlo", "program": "The DFT code and UppASD 6.0.2", "known_error": "Our tests had too few crystals with such spins to give its error."}, "notes": ["These values belong to the calculated collinear order, which may well not be the real one, and another order would have others.", "The couplings are from the energies of collinear orders, with the relaxed crystal held. 18 runs were made, in cells of up to 24 atoms. The k-meshes have 30 to 60 points.", "The Curie–Weiss temperature is much rougher than an ordering temperature, and can have the wrong sign where couplings compete.", "With the same couplings, quantum spins S would have mean-field and Curie–Weiss temperatures (S + 1)/S times as large as these classical ones.", "An element's sites are numbered as they come in the structure.", "The remaining notes are on the crystal's structure and ground state.", "A partly filled 5f shell has several states in r²SCAN, and a calculation can end in one that is up to 0.1 eV per atom above the lowest, with another gap and another ranking of the magnetic orders.", "r²SCAN puts the filled 5f levels of plutonium too high and the empty ones too low, so the real gap may be much wider than r²SCAN's, as it was by 1.5 to 2 eV in our tests of three dioxides.", "The ground state's two gaps alone don't show whether spin–orbit coupling has inverted the bands.", "With spin–orbit coupling a gap in r²SCAN+rVV10 is usually too narrow, unless the bands are inverted, so it needn't be nearer the real one than the gap without.", "r²SCAN+rVV10 can choose the wrong magnetic order, or give one to a crystal that really has none."], "caution": "Some of these results are doubtful; see the notes after them.", "structure": {"cell": {"a": 18.662, "b": 4.027, "c": 11.816, "beta": 121.98}, "sites": [["Pu", "4i", 0.074, 0, 0.456], ["Pu", "4i", 0.3741, 0, 0.2283], ["N", "4i", 0.0691, 0, 0.6448], ["I", "4i", 0.1633, 0, 0.0128], ["I", "4i", 0.276, 0, 0.3816], ["I", "4i", 0.4529, 0, 0.7702]], "relaxed_in": "r²SCAN+rVV10", "starting_structure": "a calculated one from the Alexandria database"}, "values": {"curie_temperature_K": null}, "ground_state": {"method": "r²SCAN+rVV10", "program": "dft", "energy_above_hull_meV_per_atom": 0, "magnetic_order": "ferromagnetic", "kind_of_order_is_decided_in_this_method": false}, "notes_on_the_results": {"notes": ["The fit is too poor for any of the figures below to be given as a value. Such a misfit comes from couplings of more than two spins, from orbitals that are filled differently in different orders, or from longer couplings than could be fitted.", "They are fitted to E = −Σ J e·e over pairs of unit vectors, so a positive J favours parallel spins. There are 8 couplings, out to 6.4 Å, which take in those of longer bonds. Of the couplings, 4 are too small to tell from none, and taken as none. The fit has no separate term for one bond within that reach, at 5.60 Å, so its coupling is either missing or taken in by others. The fit misses the energies by 6.5 meV per spin, where those energies span 61 meV per spin. The spins are Pu1 5.0 and Pu2 5.0 μB, by the orders' net moments. Spin–orbit coupling is left out, and the functional describes the f moments of Pu badly, so what follows may be far from the truth.", "The chief couplings in meV, each with the first atom's number of such neighbours: Pu1–Pu1 −16.0 (1 at 3.43 Å), +19.2 (2 at 4.03 Å); Pu1–Pu2 +15.3 (2 at 3.82 Å), +10.9 (2 at 3.88 Å).", "All of one atom's couplings add up to: Pu1 +74.9, Pu2 +52.6 meV.", "In the model this order is stable against every small turn, so no spiral, canting or other order lies lower.", "In a classical Monte Carlo (UppASD) it orders at 16 K, against 251 K in mean field. Its couplings of over a twentieth of the strongest join the spins only into chains. The Monte Carlo's figure then rests on what little holds the order together, and on the shape of the sample that was simulated, so it isn't given as a value. Whether and where the real crystal orders would also depend on quantum fluctuations and on the anisotropy, which is left out. The Curie–Weiss temperature is +247 K for these classical spins.", "Magnons, by UppASD's linear spin-wave theory without anisotropy: their band is 52 meV wide, and some spins twist almost freely, at least in one direction, so no stiffness is given for the long waves.", "The remaining notes are on the crystal's structure and ground state.", "The ground state's moments on plutonium are the spins alone, without the orbital moments that spin–orbit coupling brings. The real moments on plutonium, and their order, may be quite different, or they may vanish.", "The magnetic order is undecided, since the lowest states are too close to rank with confidence."]}, "run_times": {"this_property": ["r²SCAN+rVV10 single point, 17 runs (spin-polarised): from 95 s (12 atoms, 60 k-points) to 26 min (24 atoms, 36 k-points) on 16 vCPUs (Intel Xeon), summing to 2.5 h.", "r²SCAN+rVV10 single point (24 atoms, 36 k-points, spin-polarised): 20 min on 32 vCPUs (Intel Xeon).", "UppASD, classical Heisenberg Monte Carlo temperature scan with the model's ground state and spin waves (4 spins and 11 couplings per cell, supercells of some thousands of spins): 23 s on 16 vCPUs (Intel Xeon).", "Together these used 51 vCPU-hours."]}}